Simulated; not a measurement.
{"formula": "Pu2Ni17", "space_group": "P6_3/mmc", "property": "electric field gradients and quadrupole couplings", "method": {"name": "r²SCAN", "program": "our DFT code", "known_error": "In our tests on 74 crystals, none a known magnet or with a U, 83 quadrupole couplings lay typically 10% from the measured ones, but small ones can be far off, and in four salts with nearly degenerate d orbitals Fe's Mössbauer splittings were mostly 1.6 to 3 times too large."}, "notes": ["The gradients are for atoms at rest. Vzz is the tensor's principal value of largest size. A coupling is the size of eQVzz/h, for the isotope's tabulated quadrupole moment Q (Stone, IAEA, INDC(NDS)-0833, 2021). A site's number counts its element's sites in the structure's order.", "Spin–orbit coupling is left out, which can move the gradients at and beside Pu. In our tests it moved some heavy elements' by next to nothing, and Bi's in Bi₂Se₃ by over half.", "The gradient at Ni1, Ni2, Ni3 and Ni4 is less sure than the known error says. In our repeats of gradients over 0.3 × 10²¹ V/m² that passed our other checks, our DFT code's and VASP's sizes differed by over a quarter at 17 of 48 sites of Ni and 12 of 44 of Ir, against 4% of all others.", "The gradients are those of the magnetic state, whose order, uneven filling of the orbitals or slight distortion can give a site a gradient or an asymmetry that the structure's symmetry forbids. Where it makes a site's atoms differ, the largest is given. An NQR line leaves out the hyperfine field of that order, which would split it.", "The remaining notes are on the crystal's structure and ground state.", "A partly filled 5f shell has several states in r²SCAN, and a calculation can end in one that is up to 0.1 eV per atom above the lowest, with another gap and another ranking of the magnetic orders. In our tests, r²SCAN's volumes for metals with moments on plutonium ran from 6% too small to 10% too large.", "The ground state's moments on plutonium are the spins alone, without the orbital moments that spin–orbit coupling brings. The real moments on plutonium, and their order, may be quite different, and in many such metals they vanish.", "DFT can miss strong correlation in the 5f bands of plutonium, so the real states at the Fermi level may be quite different.", "r²SCAN can give a metal moments that are too large, or that the real one lacks, and can choose the wrong order."], "caution": "Some of these results are doubtful; see the notes after them.", "structure": {"cell": {"a": 8.237, "c": 7.948}, "sites": [["Pu", "2b", 0, 0, 0.25], ["Pu", "2c", "1/3", "2/3", 0.25], ["Ni", "4f", "1/3", "2/3", 0.6029], ["Ni", "6g", 0.5, 0, 0], ["Ni", "12j", 0.3698, 0.0425, 0.25], ["Ni", "12k", 0.1658, 0.3316, 0.0199]], "relaxed_in": "r²SCAN", "starting_structure": "a calculated one from the Materials Project"}, "values": {"sites": {"Pu1": {"Vzz_1e21_V_per_m2": null}, "Pu2": {"Vzz_1e21_V_per_m2": null}, "Ni1": {"Vzz_1e21_V_per_m2": 0.81, "asymmetry": 0.0, "Vzz_axis": "along c (towards a neighbouring Ni)", "isotope": "61Ni", "quadrupole_coupling_size_MHz": 3.17, "highest_NQR_line_MHz": 1.58}, "Ni2": {"Vzz_1e21_V_per_m2": 1.35, "asymmetry": 0.8, "Vzz_axis": "at 62° to its shortest bond (to Ni)", "isotope": "61Ni", "quadrupole_coupling_size_MHz": 5.3, "highest_NQR_line_MHz": 2.92}, "Ni3": {"Vzz_1e21_V_per_m2": 0.88, "asymmetry": 0.9, "Vzz_axis": "at right angles to c", "isotope": "61Ni", "quadrupole_coupling_size_MHz": 3.46, "highest_NQR_line_MHz": 1.95}, "Ni4": {"Vzz_1e21_V_per_m2": 1.56, "asymmetry": 0.9, "Vzz_axis": "at 64° to its shortest bond (to Ni)", "isotope": "61Ni", "quadrupole_coupling_size_MHz": 6.12, "highest_NQR_line_MHz": 3.44}}}, "ground_state": {"method": "r²SCAN", "program": "our DFT code", "energy_above_hull_meV_per_atom": 32, "magnetic_order": "ferrimagnetic"}, "notes_on_the_results": {"notes": ["In 10²¹ V/m², Vzz comes out as +19.7 (asymmetry 0.00) at Pu1 and +2.55 (asymmetry 0.00) at Pu2. That isn't given as a value, since the f shell may be partly filled, and this calculation can't be relied on for which of its orbitals are filled.", "By Löwdin's projections, Ni2's d orbitals hold 8.80 electrons, and dxy + dx²−y² − (dxz + dyz)/2 − dz² is −0.05, with z along the axis of Vzz; Ni3's d orbitals hold 8.82 electrons, and dxy + dx²−y² − (dxz + dyz)/2 − dz² is −0.04, with z along the axis of Vzz; Ni4's d orbitals hold 8.80 electrons, and dxy + dx²−y² − (dxz + dyz)/2 − dz² is −0.04, with z along the axis of Vzz. These counts move charge from anions to cations, so they compare only between sites with like neighbours, and to about 0.03 electron. A positive imbalance makes Vzz more positive, but uneven p orbitals, which aren't counted, often outweigh it.", "Where the asymmetry is near 1, Vzz's sign and axis say little."]}, "run_times": {"this_property": ["Our DFT code, r²SCAN single point with electric field gradients, 2 runs (38 atoms, spin-polarised): 5.4 min (150 k-points) and 6.7 min (7×7×7 k-mesh) on 16 vCPUs (Intel Xeon).", "Our DFT code, r²SCAN single point (38 atoms, 252 k-points, spin-polarised): 9.3 min on 16 vCPUs (Intel Xeon).", "Together these used 5.7 vCPU-hours."]}}